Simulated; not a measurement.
{"material": "amorphous Si₅₅B₂₉H₁₁C₅ at 2.268 g/cm³", "family": "covalent amorphous films", "design": {"base": "Si", "second": "C", "second_percent": 5, "third": "B", "third_percent": 29, "fourth": "H", "fourth_percent": 11, "packing": 98}, "nominal_atomic_percent": {"B": 29.0, "C": 5.0, "H": 11.0, "Si": 55.0}, "method": "One cell of this glass, which learned potentials quenched from the melt and DFT then relaxed. One cell's values scatter about the glass's. Springs hindered gas molecules from forming while it was hot, and where there is Si they also hinder any O from bonding to C or H. The density is an input. So fast a quench leaves far more dangling bonds than a real film has, and the composition may really crystallise or unmix. VASP then calculated the cells in r²SCAN+rVV10 at one k-point, without spin. A learned potential proposes how the ions follow a strain or a field, and directions in which it slides are pinned. That can leave one cell's modulus a fifth too high. The moduli are Voigt's averages, an upper bound. Neighbours are counted within 0.4 Å of the sum of their covalent radii but not across four-membered rings, and their means are over the atoms other than hydrogen. The mean bond length averages each kind of bond's median, and leaves out bonds to hydrogen. The formation energy is from the elements' crystals and molecules, with no correction. The electrons' responses are plain r²SCAN's. The spectrum is of independent electrons on a finer mesh, with the empty bands raised by HSE06's shift. The index is at 633 nm, from ε∞ in a finite field, with that spectrum's dispersion.", "check_against_measurements": {"summary": "Against measurements on deposited films, at their measured densities, this method's mean error, and its root-mean-square error in a change, were: Young's modulus 15% high and 31% (9 cases, and 4 with no value); index 31% high and 76% (10 cases, and 7 with no value); dielectric constant κ 4% low and 23% (13 cases, and 1 with no value). Over amorphous materials of all sorts, they were 1% high and 2% for 50 bond lengths, and 1% high and 13% for 53 coordination numbers. The index did no better than predicting no change. No formation energy or thermal conductivity was compared.", "properties": {"Young's modulus": {"bar": "missed, with an error in a change of 31%, against a bar of 22% and 143% for predicting no change", "least_change_taken_as_resolved": "37%"}, "dielectric constant κ": {"bar": "missed, with an error in a change of 23%, against a bar of 15% and 40% for predicting no change", "least_change_taken_as_resolved": "27%"}, "mean bond length": {"bar": "missed, with an error in a change of 2.7% among films, against a bar of 2% and 22% for predicting no change", "least_change_taken_as_resolved": "4%"}, "mean coordination number": {"bar": "missed, with an error in a change of 13% (15% among films), against a bar of 10% and 69% for predicting no change", "least_change_taken_as_resolved": "17%"}}, "failed": {"refractive index": "an error in a change of 76%, against a bar of 3.5% and 18% for predicting no change"}}, "atoms_in_the_cell": {"B": 32, "C": 5, "H": 12, "Si": 60}, "density_g_per_cm3": 2.268, "youngs_modulus_gpa": 126.431, "mean_coordination": 4.33, "mean_bond_length_angstrom": 2.104, "formation_energy_ev_per_atom": 0.298, "pressure_gpa": -0.46, "bulk_modulus_gpa": 79.377, "shear_modulus_gpa": 51.206, "hse06_gap_between_levels_at_gamma_ev": 0.334, "failures": ["It gave no response to a field. Its gap in r²SCAN is under 0.25 eV, which is too narrow for a finite field."], "structure_from_the_learned_potential": {"cubic_cell_side_angstrom": 11.548, "positions_angstrom": {"B": [[2.928, 3.482, 10.881], [7.638, 7.26, 7.956], [10.709, 4.937, 2.547], [10.043, 3.17, 7.524], [2.634, 2.512, 4.877], [2.876, 3.88, 3.867], [9.825, 2.532, 5.861], [6.311, 11.515, 3.303], [8.881, 7.317, 2.289], [11.253, 5.909, 3.878], [5.087, 0.942, 3.727], [11.539, 4.916, 5.305], [11.325, 3.17, 4.948], [9.19, 10.159, 4.478], [1.055, 1.939, 5.117], [7.466, 11.477, 8.159], [3.137, 7.07, 2.261], [1.267, 2.119, 1.216], [3.995, 9.027, 4.302], [1.786, 2.547, 6.455], [0.662, 1.143, 6.641], [4.627, 0.567, 11.16], [9.599, 6.073, 3.168], [5.357, 5.522, 9.516], [5.511, 1.691, 10.28], [0.239, 4.249, 3.697], [11.023, 1.389, 5.312], [10.287, 4.115, 6.121], [4.108, 2.277, 11.068], [2.006, 3.736, 7.579], [2.433, 0.95, 1.48], [10.468, 1.416, 7.035]], "C": [[4.011, 5.67, 8.643], [3.768, 3.764, 2.518], [3.784, 1.253, 0.687], [1.499, 3.121, 0.056], [2.278, 6.137, 1.274]], "H": [[2.453, 8.105, 2.287], [0.75, 3.92, 0.021], [2.884, 4.95, 4.429], [9.568, 9.984, 1.68], [1.282, 5.989, 1.695], [8.107, 7.811, 9.034], [0.339, 2.294, 1.944], [11.043, 5.103, 1.395], [5.391, 4.581, 10.266], [1.43, 4.057, 3.308], [2.132, 6.635, 0.311], [0.364, 6.892, 3.743]], "Si": [[4.218, 1.986, 2.31], [9.643, 1.391, 2.155], [11.184, 7.885, 8.577], [9.368, 7.519, 7.032], [5.379, 7.252, 10.673], [3.848, 7.416, 7.946], [5.66, 6.0, 4.402], [9.977, 9.601, 6.208], [6.509, 0.015, 0.05], [7.213, 3.496, 1.369], [3.859, 4.307, 7.41], [2.507, 0.825, 3.707], [7.265, 10.51, 4.703], [9.651, 5.914, 5.296], [1.627, 9.433, 10.964], [8.406, 3.511, 8.734], [0.342, 2.665, 8.199], [9.31, 7.374, 0.225], [3.107, 4.516, 0.978], [4.057, 11.42, 7.125], [7.48, 8.248, 10.457], [3.85, 9.276, 2.332], [1.68, 11.042, 7.23], [0.302, 5.743, 9.146], [0.489, 10.004, 3.195], [4.324, 1.559, 5.455], [5.069, 6.938, 1.428], [3.961, 11.157, 9.523], [8.462, 3.666, 4.97], [2.432, 10.19, 4.644], [2.527, 4.749, 9.406], [0.673, 9.0, 6.73], [10.113, 1.401, 11.385], [10.079, 5.344, 10.737], [6.069, 10.063, 1.906], [7.638, 10.515, 9.932], [1.086, 5.361, 6.87], [0.66, 1.819, 10.414], [6.944, 7.895, 2.555], [10.453, 0.074, 3.919], [9.103, 3.678, 2.731], [7.048, 5.409, 8.308], [5.846, 8.49, 4.83], [2.014, 10.519, 1.487], [9.902, 10.958, 10.116], [6.246, 10.499, 6.902], [3.501, 7.049, 4.279], [5.535, 2.843, 6.933], [8.806, 3.395, 11.034], [2.227, 7.287, 6.265], [7.312, 1.14, 1.957], [6.743, 1.755, 8.688], [10.875, 8.89, 10.683], [5.418, 4.778, 2.362], [3.701, 8.783, 9.874], [6.008, 8.162, 7.184], [9.777, 9.083, 2.881], [1.638, 11.352, 9.638], [6.653, 4.68, 6.056], [9.475, 11.369, 7.783]]}}, "structure_relaxed_by_dft": {"cubic_cell_side_angstrom": 11.548, "positions_angstrom": {"B": [[2.971, 3.484, 10.86], [7.65, 7.234, 7.955], [10.675, 4.981, 2.542], [10.017, 3.111, 7.529], [2.602, 2.572, 4.91], [2.831, 3.903, 3.855], [9.774, 2.457, 5.881], [6.334, 0.029, 3.314], [8.871, 7.335, 2.302], [11.272, 5.884, 3.899], [5.164, 1.064, 3.764], [11.538, 4.882, 5.33], [11.234, 3.16, 4.901], [9.227, 10.174, 4.486], [1.062, 1.946, 5.158], [7.484, 11.474, 8.062], [3.142, 7.095, 2.205], [1.252, 2.204, 1.316], [4.012, 9.008, 4.324], [1.903, 2.429, 6.524], [0.692, 1.128, 6.672], [4.75, 0.643, 11.382], [9.598, 6.11, 3.217], [5.335, 5.514, 9.526], [5.328, 1.44, 10.074], [0.201, 4.209, 3.674], [11.043, 1.392, 5.321], [10.299, 4.053, 6.116], [4.04, 2.201, 11.055], [2.025, 3.672, 7.618], [2.388, 0.997, 1.573], [10.486, 1.384, 7.06]], "C": [[3.987, 5.713, 8.659], [3.729, 3.808, 2.512], [3.757, 1.273, 0.757], [1.494, 3.188, 0.134], [2.251, 6.164, 1.211]], "H": [[2.457, 8.155, 2.216], [0.74, 3.989, 0.033], [2.74, 4.974, 4.421], [9.538, 10.019, 1.664], [1.237, 6.082, 1.622], [8.211, 7.669, 9.047], [0.298, 2.388, 2.01], [11.015, 5.155, 1.393], [5.357, 4.573, 10.29], [1.383, 4.002, 3.264], [2.15, 6.643, 0.224], [0.421, 6.848, 3.758]], "Si": [[4.187, 2.033, 2.364], [9.687, 1.39, 2.13], [11.232, 7.884, 8.612], [9.406, 7.503, 7.066], [5.415, 7.271, 10.685], [3.858, 7.482, 7.982], [5.592, 5.915, 4.463], [9.995, 9.563, 6.198], [6.614, 11.456, 0.077], [7.222, 3.483, 1.4], [3.817, 4.395, 7.363], [2.439, 0.832, 3.749], [7.312, 10.53, 4.66], [9.662, 5.877, 5.322], [1.655, 9.519, 10.957], [8.38, 3.478, 8.737], [0.336, 2.69, 8.201], [9.308, 7.39, 0.219], [2.985, 4.478, 0.966], [4.074, 11.327, 7.021], [7.504, 8.243, 10.393], [3.83, 9.292, 2.327], [1.688, 11.028, 7.316], [0.318, 5.743, 9.149], [0.467, 9.938, 3.152], [4.291, 1.558, 5.485], [5.118, 6.942, 1.444], [4.073, 11.317, 9.41], [8.419, 3.528, 4.953], [2.411, 10.129, 4.536], [2.506, 4.712, 9.386], [0.684, 8.996, 6.726], [10.139, 1.397, 11.372], [9.982, 5.345, 10.663], [6.028, 10.108, 1.937], [7.657, 10.502, 9.841], [1.092, 5.356, 6.898], [0.688, 1.889, 10.446], [6.952, 7.964, 2.574], [10.511, 0.08, 3.877], [9.141, 3.65, 2.729], [7.034, 5.379, 8.296], [5.85, 8.432, 4.818], [2.011, 10.552, 1.511], [9.912, 10.959, 10.102], [6.267, 10.453, 6.845], [3.463, 7.027, 4.251], [5.489, 2.866, 6.964], [8.79, 3.371, 11.05], [2.253, 7.274, 6.284], [7.357, 1.134, 1.911], [6.71, 1.715, 8.639], [10.909, 8.912, 10.697], [5.41, 4.798, 2.347], [3.784, 8.898, 9.907], [6.022, 8.151, 7.189], [9.779, 9.103, 2.856], [1.754, 11.455, 9.689], [6.671, 4.619, 6.052], [9.501, 11.331, 7.766]]}}, "run_times": ["melt and quenches on learned NEPs in LAMMPS, and an anneal on PET-MAD-S 1.6, 6 runs (105 to 111 atoms): 3,673 to 6,217 s each on 4 vCPUs (AMD EPYC, Intel Xeon).", "r²SCAN+rVV10 relaxation in VASP, 6 runs (105 to 111 atoms): 377 to 808 s each on 16 vCPUs (AMD EPYC, Intel Xeon).", "r²SCAN response to a field in VASP, with no result, 2 runs: 36 to 56 s each on 16 vCPUs (Intel Xeon).", "r²SCAN+rVV10 elastic constants in VASP, 6 runs (105 to 111 atoms): 533 to 1,188 s each on 16 vCPUs (AMD EPYC).", "HSE06 levels in VASP, 4 runs (109 to 111 atoms): 69 to 164 s each on 16 vCPUs (AMD EPYC).", "r²SCAN optical spectrum in VASP, 4 runs (109 to 111 atoms): 200 to 512 s each on 16 vCPUs (AMD EPYC, Intel Xeon).", "r²SCAN response to a field in VASP, 2 runs (109 to 111 atoms): 891 to 1,443 s each on 16 vCPUs (AMD EPYC, Intel Xeon).", "r²SCAN+rVV10 force constants in VASP, 2 runs (109 to 111 atoms): 381 to 618 s each on 16 vCPUs (AMD EPYC)."]}